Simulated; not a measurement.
{"formula": "FeV2O6", "space_group": "C2/m", "property": "magnetic ordering temperature, exchange couplings and magnons", "method": {"name": "r²SCAN+U (U = 2.5 eV on Fe and 1 eV on V) fit to collinear orders' energies, with a classical Monte Carlo", "program": "The DFT code and UppASD 6.0.2", "known_error": "On oxides and fluorides with a U it was mostly too low, and came within a quarter of the measured ordering temperature for 7 of 9 in our first test but only 1 of 11 in a second, where it gave 0.1 to 2 times the measured one, and it was far too high for a ferromagnetic iodide."}, "notes": ["These values belong to the calculated collinear order, which may well not be the real one, and another order would have others.", "The couplings are from the energies of collinear orders, with the relaxed crystal held. 18 runs were made, in cells of up to 36 atoms. The k-meshes have 24 to 60 points.", "The magnons are from linear spin-wave theory without anisotropy.", "The Curie–Weiss temperature is much rougher than an ordering temperature, and can have the wrong sign where couplings compete.", "A coupling's neighbours are the number of such pairs that an atom of its first site has, on average.", "With the same couplings, quantum spins S would have mean-field and Curie–Weiss temperatures (S + 1)/S times as large as these classical ones.", "With a U the couplings and magnons may still be too strong. Classical spins order too low, which can hide that in the temperature.", "The remaining notes are on the crystal's structure and ground state.", "In our tests on oxides, the gap in r²SCAN with a U missed measured ones by 0.5 eV on average, and was about as often too wide as too narrow.", "r²SCAN+U can choose the wrong magnetic order, or give one to a crystal that really has none."], "caution": "The crystal's structure or ground state is in some doubt; see the notes after the results.", "values": {"neel_temperature_K": 8.3, "mean_field_temperature_K": 12, "curie_weiss_temperature_K": 8.8, "model_keeps_the_order": true, "magnon_bandwidth_meV": 2.4, "fastest_magnon_speed_km_per_s": 0.31, "slowest_magnon_speed_km_per_s": 0.17, "mean_spins_with_what_they_induce_μB": {"Fe": 4.0}, "chief_couplings": [{"pair": "Fe–Fe", "distance_Å": 3.49, "neighbours": 2, "spins": "parallel", "J_meV": 0.48}, {"pair": "Fe–Fe", "distance_Å": 4.97, "neighbours": 4, "spins": "parallel", "J_meV": 0.49}, {"pair": "Fe–Fe", "distance_Å": 6.7, "neighbours": 2, "spins": "opposed", "J_meV": -0.14}, {"pair": "Fe–Fe", "distance_Å": 6.91, "neighbours": 4, "spins": "opposed", "J_meV": -0.04}, {"pair": "Fe–Fe", "distance_Å": 7.01, "neighbours": 4, "spins": "parallel", "J_meV": -0.05}]}, "structure": {"cell": {"a": 9.301, "b": 3.493, "c": 6.697, "beta": 110.47}, "sites": [["Fe", "2a", 0, 0, 0], ["V", "4i", 0.1972, 0, 0.6591], ["O", "4i", 0.0396, 0, 0.7254], ["O", "4i", 0.305, 0, 0.4328], ["O", "4i", 0.3466, 0, 0.886]], "relaxed_in": "r²SCAN+U (U = 2.5 eV on Fe and 1 eV on V)", "starting_structure": "a calculated one from the Open Quantum Materials Database"}, "ground_state": {"method": "r²SCAN+U", "program": "dft", "energy_above_hull_meV_per_atom": 13, "magnetic_order": "antiferromagnetic", "kind_of_order_is_decided_in_this_method": false}, "notes_on_the_results": {"notes": ["They are fitted to E = −Σ J e·e over pairs of unit vectors, so a positive J favours parallel spins. There are 6 couplings, out to 7.0 Å, which take in those of longer bonds. Of the couplings, 1 is too small to tell from none, and taken as none. The fit misses the energies by 0.02 meV per spin, where those energies span 2.2 meV per spin.", "All of one atom's couplings add up to: Fe +3.11 meV. In such a sum each counts as positive where it favours this order. In the model, parallel spins lie 0.42 meV per spin above this order, with the structure held.", "In the model this order is stable against every small turn, so no spiral, canting or other order lies lower.", "The remaining notes are on the crystal's structure and ground state.", "The magnetic order is undecided, since the lowest states are too close to rank with confidence."]}, "run_times": {"this_property": ["r²SCAN+U single point, 6 runs (18 atoms, spin-polarised): from 15 s (54 k-points) to 43 s (60 k-points) on 4 vCPUs, summing to 2.4 min.", "r²SCAN+U single point, 12 runs (spin-polarised): from 8 s (18 atoms, 60 k-points) to 49 s (36 atoms, 36 k-points) on 16 vCPUs, summing to 4.2 min.", "UppASD, classical Heisenberg Monte Carlo temperature scan with the model's ground state and spin waves (2 spins and 16 couplings per cell, supercells of some thousands of spins): 18 s on 16 vCPUs (AMD EPYC).", "Together these used 82 vCPU-minutes."]}}